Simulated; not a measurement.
{"formula": "Cu2O2F", "space_group": "I4/mmm", "property": "electric field gradients and quadrupole couplings", "method": {"name": "r²SCAN", "program": "dft", "known_error": "In our tests on 74 crystals, none a known magnet or with a U, 83 quadrupole couplings lay typically 10% from the measured ones, but small ones can be far off, and in four salts with nearly degenerate d orbitals Fe's Mössbauer splittings were mostly 1.6 to 3 times too large."}, "notes": ["The gradients are for atoms at rest. Vzz is the tensor's principal value of largest size. A coupling is the size of eQVzz/h, for the isotope's tabulated quadrupole moment Q (Stone, IAEA, INDC(NDS)-0833, 2021).", "The gradients are those of the magnetic state, whose order, uneven filling of the orbitals or slight distortion can give a site a gradient or an asymmetry that the structure's symmetry forbids. Where it makes a site's atoms differ, the largest is given. An NQR line leaves out the hyperfine field of that order, which would split it.", "The remaining notes are on the crystal's structure and ground state.", "Without a U, r²SCAN can turn an insulating oxide or halide with moments into a metal.", "r²SCAN can give a metal moments that are too large, or that the real one lacks, and can choose the wrong order."], "caution": "Some of these results are doubtful; see the notes after them.", "structure": {"cell": {"a": 3.751, "c": 9.649}, "sites": [["Cu", "4e", 0, 0, 0.1992], ["O", "4d", 0, 0.5, 0.25], ["F", "2a", 0, 0, 0]], "relaxed_in": "r²SCAN", "starting_structure": "a calculated one from the Alexandria database"}, "values": {"sites": {"Cu": {"Vzz_1e21_V_per_m2": -6.63, "asymmetry": 0.05, "Vzz_axis": "along c (towards a neighbouring F)", "isotope": "63Cu", "quadrupole_coupling_size_MHz": 35.2, "highest_NQR_line_MHz": 17.6}, "O": {"Vzz_1e21_V_per_m2": -5.91, "asymmetry": 0.12, "isotope": "17O", "quadrupole_coupling_size_MHz": 3.66, "highest_NQR_line_MHz": 1.1}, "F": {"Vzz_1e21_V_per_m2": 18.8, "asymmetry": 0.01}}}, "ground_state": {"method": "r²SCAN", "program": "dft", "energy_above_hull_meV_per_atom": 162, "magnetic_order": "antiferromagnetic"}, "notes_on_the_results": {"notes": ["By Löwdin's projections, Cu's d orbitals hold 9.13 electrons, and dxy + dx²−y² − (dxz + dyz)/2 − dz² is −0.29, with z along the axis of Vzz. These counts move charge from anions to cations, so they compare only between sites with like neighbours, and to about 0.03 electron. A positive imbalance makes Vzz more positive, but uneven p orbitals, which aren't counted, often outweigh it.", "At O and F, a coarser mesh of k-points may change the gradient by up to a quarter, or by 0.04 × 10²¹ V/m² where it is small.", "The remaining notes are on the crystal's structure and ground state.", "In its magnetic order, a distortion strains the crystal by up to 0.3%, which is averaged out in the structure that is given."]}, "run_times": {"this_property": ["r²SCAN single point with electric field gradients, 2 runs (10 atoms, spin-polarised): 48 s (1,344 k-points) and 71 s (3,328 k-points) on 16 vCPUs (Intel Xeon).", "r²SCAN single point (10 atoms, 800 k-points, spin-polarised): 48 s on 16 vCPUs (Intel Xeon).", "Together these used 45 vCPU-minutes."]}}